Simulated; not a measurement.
{"formula": "Ga2TeS2", "space_group": "Cc", "property": "point defect", "of": {"defect": "N on Te's site"}, "method": {"name": "HSE06 supercell at one k-point, with the atoms held where r²SCAN+rVV10 left them after a search in PBEsol, and corrected for its size", "program": "VASP 6.6.1, with our DFT code for the band gap and the permittivities, and pydefect 0.10.1 for the correction", "known_error": "Only two deep acceptors' levels were checked, which were 0.06 and 0.13 eV deeper than measured; it binds localised holes less deeply than our study in r²SCAN, by up to 2 eV in the widest gaps."}, "notes": ["Charges from +1 to −1 were calculated, in a supercell of 50 atoms whose images lie 10.5 Å apart. There, at one mean-value k-point, away from Γ, VASP relaxed nine defect structures with PBEsol, and then, with r²SCAN+rVV10, the best at each charge that the defect held. A relaxation stops, often at its first step in the second functional, once it is predicted to gain under 4 meV more in the first or 8 meV in the second, and that gain is counted. One that runs out of steps may have up to 50 meV left. The size correction (after Kumagai and Oba) uses a static permittivity of 9.4 to 14.1 by axis.", "Only the nearest neighbours are listed, so longer bonds may be left out.", "The remaining notes are on the crystal's structure and ground state.", "The gap in r²SCAN+rVV10 is typically 20 to 30% too narrow, by our tests.", "With spin–orbit coupling a gap in r²SCAN+rVV10 is usually too narrow, so it needn't be nearer the real one than the gap without."], "caution": "Some of these results are doubtful; see the notes after them.", "structure": {"cell": {"a": 11.956, "b": 6.483, "c": 7.385, "beta": 119.77}, "sites": [["Ga", "4a", 0, 0.0707, 0], ["Ga", "4a", 0.1481, 0.4065, 0.4809], ["Te", "4a", 0.3529, 0.3598, 0.0979], ["S", "4a", 0.0313, 0.4126, 0.1149], ["S", "4a", 0.1877, 0.0886, 0.6061]], "relaxed_in": "r²SCAN+rVV10", "starting_structure": "a calculated one from the Open Quantum Materials Database"}, "values": {"host_band_gap_eV": 2.53, "stable_charges": [0, -1], "further_charges_may_be_stable": true, "transition_levels": [{"charges": "0/-1", "above_valence_band_eV": 0.08, "below_conduction_band_eV": 2.44, "kind": "shallow acceptor"}]}, "ground_state": {"method": "r²SCAN+rVV10", "program": "our DFT code", "energy_above_hull_meV_per_atom": 58, "magnetic_order": "none"}, "notes_on_the_results": {"notes": ["VASP then ran HSE06 on two of the defect's structures and on the perfect cell, with the atoms held. Those are the states that were stable in r²SCAN or might become so, and the hybrid hasn't tested any other charge. The valence-band top is the perfect cell's highest level, moved by r²SCAN's step from its k-point to the true top, and the gap of 2.5 eV is HSE06's by our DFT code. These values leave out spin–orbit coupling, which narrows the ground state's gap by 0.11 eV.", "As the Fermi level rises through the gap, the defect's charge goes from 0 to −1. (0/−1) is shallow: no deeper state of its hole was found, and a hydrogen-like model with a calculated band mass of 0.72 free-electron masses binds it by roughly 0.084 eV. No positive state was found to be stable in the gap (but no starting structure put a second hole into the first one's distortion).", "Counting from the valence-band top, the study from r²SCAN+rVV10's energies, in the same gap, has (0/−1) at 0.13 eV. That study's energy at a charge of 0 isn't plain r²SCAN's, whose self-interaction tends to spread a carrier. The trapped hole's energy is taken from its orbital, as calculated in the same structure without that carrier.", "At a charge of −1, it has 3 Ga at 1.90 Å, where Te had 3 Ga at 2.60 to 2.63 Å, and lies 0.9 Å off the site.", "A shallow level's depth isn't the hybrid's own, since the model takes its mass and permittivity from the study in r²SCAN. HSE06 often makes so wide a gap too narrow, by a few tenths of an eV or, in the widest, by over 2 eV, so levels may lie further from one edge or both than is given, and one just inside the true gap may be missed.", "The remaining notes are on the crystal's structure and ground state.", "The crystal lies 58 meV per atom above another structure of this formula, one from the Materials Project in space group I4_1md."]}, "run_times": {"this_property": ["Our DFT code, r²SCAN single point, 2 runs (10 atoms): 8 s (36 k-points) and 23 s (180 k-points) on 4 vCPUs (AMD EPYC).", "Our DFT code, r²SCAN single point with band energies (10 atoms, 36 k-points, bands at 90 k-points): 10 s on 16 vCPUs (AMD EPYC).", "Our DFT code, r²SCAN single point with band energies, 3 runs (10 atoms): from 8 s (36 k-points, bands at 5 k-points) to 23 s (100 k-points, bands at 4 k-points) on 4 vCPUs, summing to 42 s.", "Our DFT code, HSE06 single point with band energies (10 atoms, 36 k-points, bands at 1 k-point): 84 s on 16 vCPUs (Intel Xeon).", "Our DFT code, r²SCAN DFPT Γ-point phonons, permittivity and Born charges with their ground state (10 atoms, 60 k-points, further k-points of its own for the field's response): 44 s on 16 vCPUs (AMD EPYC).", "pydefect, finite-size charge corrections, 12 runs: 2 to 4 s each on 4 vCPUs, summing to 32 s.", "Its runs, timed or not, include those on the perfect crystal, and the semilocal search for the defect's structures."]}}